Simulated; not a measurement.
{"formula": "Pd5AlTe", "space_group": "P4/mmm", "property": "plasma frequency and Fermi velocity", "method": {"name": "r²SCAN", "program": "The DFT code and BoltzTraP2 26.3.1", "known_error": "In our tests on 28 metals, its plasma frequencies missed the measured ones by 13% in the median and were mostly too high, most of all in the magnets Fe and FeSn, at 1.7 and 2.6 times the measured."}, "notes": ["BoltzTraP2 interpolated the bands from 405 irreducible k-points. The sums over the Fermi surface are at 300 K, without spin–orbit coupling. The plasma frequency is Drude's, unscreened. All electrons are taken to have one mean free path λ, which isn't calculated. Correlations that make electrons heavier are left out."], "structure": {"cell": {"a": 4.011, "c": 7.267}, "sites": [["Pd", "1a", 0, 0, 0], ["Pd", "4i", 0, 0.5, 0.2509], ["Al", "1c", 0.5, 0.5, 0], ["Te", "1b", 0, 0, 0.5]], "relaxed_in": "r²SCAN", "starting_structure": "a calculated one, made by putting other elements into a structure from the Materials Project or the Crystallography Open Database and relaxing it with the learned potential PET-OMat"}, "values": {"plasma_frequency_eV": 3.37, "rms_fermi_velocity_1e5_m_per_s": 3.75, "resistivity_times_mean_free_path_1e-16_ohm_m2": 18.4, "lowest_plasma_frequency_eV": 3.31, "highest_plasma_frequency_eV": 3.4, "resistivity_times_mean_free_path_along_best_axis_1e-16_ohm_m2": 17.6, "resistivity_times_mean_free_path_along_worst_axis_1e-16_ohm_m2": 20.3}, "ground_state": {"method": "r²SCAN", "program": "dft", "energy_above_hull_meV_per_atom": 13, "magnetic_order": "none"}, "notes_on_the_results": {"notes": ["The plasma frequency is 3.40 eV in the ab plane and 3.31 along c, with a root mean square of 3.37. On their own k-mesh, these sums have 0.52 states per eV and atom at the Fermi level.", "The resistivity times λ is 17.6 × 10⁻¹⁶ Ω m² in the ab plane and 20.3 along c, with a harmonic mean of 18.4."]}, "run_times": {"this_property": ["r²SCAN single point with band energies, 2 runs (7 atoms, 384 k-points): 14 s (bands at 75 k-points) and 16 s (bands at 175 k-points) on 4 vCPUs (AMD EPYC).", "r²SCAN single point with band energies, 3 runs (7 atoms, 384 k-points): from 9 s to 13 s (both of those: bands at 320 k-points) on 16 vCPUs (AMD EPYC), summing to 32 s.", "BoltzTraP2, band interpolation and Boltzmann transport, 3 runs (7 atoms, 5 bands): from 7 s (75 irreducible k-points) to 10 s (405 irreducible k-points) on 4 vCPUs (AMD EPYC), summing to 24 s.", "Together these used 12 vCPU-minutes."]}}